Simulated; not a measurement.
{"formula": "Ag2CuSbS4", "space_group": "I-42m", "property": "surface energy and work function", "of": {"face": "(1 1 0)", "terminations": ["Ag2S2, with CuSbS2 at 1.93 Å beneath it as cut", "CuSbS2, with Ag2S2 at 1.93 Å beneath it as cut"]}, "method": {"name": "r²SCAN on a slab", "program": "dft", "known_error": "In our r²SCAN tests, work functions were 0.2 eV too low on average and up to 0.7 (37 faces of 16 crystals), and five elements' mean surface energies within 21% of measurement; compounds' are untested."}, "notes": ["The surface stress is rough: in our test on one face of a metal, it went from 0.8 to 1.9 N/m with the mesh and the thickness.", "The cut breaks 4.3 Ag–S (2.54 Å), 2.2 Cu–S (2.31 Å) and 2.2 Sb–S (2.41 Å) bonds per nm², for the two new faces together.", "The slab's two sides differ, so its energy and stress are their means, and any pair of numbers is in the order of the terminations.", "The slab is bare and stoichiometric. A learned potential (PET-OMat) chose its cut and starting positions, from which r²SCAN relaxed it, with its middle held. A reconstruction may have been missed, and no other thickness was tried.", "The values leave out spin–orbit coupling.", "The remaining notes are on the crystal's structure and ground state.", "r²SCAN puts Cu's and Ag's filled d levels too high, so such a compound's gap is typically 0.6 to 1.1 eV too narrow, and can close."], "caution": "Some of these results are doubtful; see the notes after them.", "values": {"mean_surface_energy_J_per_m2": 0.33, "work_function_eV": [5.81, 5.66], "mean_tensile_surface_stress_averaged_over_directions_N_per_m": 0.9, "outer_atoms_move_out_from_slab_middle_A": [{"S": {"least": -0.25, "greatest": 0.3}, "Ag": -0.64}, {"S": 0.08, "Cu": -0.48, "Sb": 0.15}]}, "structure": {"cell": {"a": 5.452, "c": 12.05}, "sites": [["Ag", "4d", 0, 0.5, 0.25], ["Cu", "2a", 0, 0, 0], ["Sb", "2b", 0, 0, 0.5], ["S", "8i", 0.2422, 0.2422, 0.1125]], "relaxed_in": "r²SCAN", "starting_structure": "a calculated one from the Alexandria database", "slab": {"atoms": 24, "thickness_A": 11.6, "surface_cell": {"a": 7.15, "b": 7.15, "gamma": 114.8}}}, "ground_state": {"method": "r²SCAN", "program": "dft", "energy_above_hull_meV_per_atom": 33, "magnetic_order": "none"}, "notes_on_the_results": {"notes": ["The atoms of so soft a crystal can stay where the learned potential left them, with forces under the limit, so the outer atoms' moves are unsure.", "Another cut of this face gives 0.33 J/m²."]}, "run_times": {"this_property": ["The learned potential PET-OMat, first guess at the structure, which DFT may not use (8 atoms): 18 s on 4 vCPUs (AMD EPYC).", "The learned potential PET-OMat, screening and relaxations of candidate slabs, 3 runs (at most 112 atoms): from 52 s (1 face) to 6.3 min (13 faces) on 16 vCPUs (AMD EPYC), summing to 8.3 min.", "r²SCAN relaxation in a fixed cell, 4 runs (cell with vacuum): from 28 s (24 atoms, 49 k-points, 4 steps) to 1.9 min (48 atoms, 21 k-points, 6 steps) on 16 vCPUs (AMD EPYC), summing to 4.8 min.", "r²SCAN single point, 5 runs: from 49 s (24 atoms, 64 k-points, cell with vacuum) to 2.0 min (16 atoms, 700 k-points) on 16 vCPUs (AMD EPYC), summing to 7.6 min.", "r²SCAN single point, 2 runs (8 atoms): 1.8 min (1,100 k-points) and 1.9 min (1,088 k-points) on 4 vCPUs (AMD EPYC).", "r²SCAN single point with band energies, 3 runs (cell with vacuum): from 66 s (24 atoms, 100 k-points, bands at 28 k-points) to 2.5 min (48 atoms, 50 k-points, bands at 18 k-points) on 16 vCPUs (AMD EPYC), summing to 5.5 min.", "Together these used 7.2 vCPU-hours.", "These runs were for 4 cuts of its faces together."]}}